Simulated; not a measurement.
{"formula": "ZrTa2Si", "space_group": "Cmcm", "property": "Bader charges", "method": {"name": "r²SCAN, with Bader's analysis of the density", "program": "our DFT code", "known_error": "In our tests on over 100 crystals, our DFT code's and VASP's mean charges of an element differed by 0.01 e in the median, and by about 0.3 e at most, in perchlorates, where our DFT code's match a calculation with all the electrons."}, "notes": ["A Bader charge is not an oxidation state: in a salt it's usually smaller, and in an alloy it also counts how the atoms share the space.", "Our own script averages the atoms' charges, and gives any maximum of the density on a bond between two like atoms of a non-metal or metalloid to those atoms.", "Electrons between the atoms, as in an electride, count as an atom's unless the density has a maximum there.", "The values leave out spin–orbit coupling."], "values": {"mean_charges_e": {"Zr": 1.32, "Ta": 0.18, "Si": -1.68}, "mean_basin_volumes_Å3": {"Zr": 15.0, "Ta": 19.3, "Si": 19.1}}, "structure": {"cell": {"a": 3.611, "b": 10.013, "c": 8.03}, "sites": [["Zr", "4c", 0, 0.0501, 0.25], ["Ta", "8f", 0, 0.3566, 0.0483], ["Si", "4c", 0, 0.7627, 0.25]], "relaxed_in": "r²SCAN", "starting_structure": "a calculated one from the Alexandria database"}, "ground_state": {"method": "r²SCAN", "program": "our DFT code", "energy_above_hull_meV_per_atom": 74, "magnetic_order": "none"}, "run_times": {"this_property": ["Our DFT code, r²SCAN single point with Bader charges (8 atoms, 600 k-points): 41 s on 4 vCPUs (AMD EPYC)."]}}